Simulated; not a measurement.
{"fragment": "cyclo[CH2CH2CH2CHCH]", "formula": "C5H8", "face": "Co(0001)", "about": "Part of a network of reactions for the thermal atomic layer deposition of Co on itself. The slab was cut from the crystal at rev-vdW-DF2's lattice (a = 2.478, c = 4.003 Å), and is 6.0 Å thick, with its lowest 50% of atoms held. It's a magnet in rev-vdW-DF2, with up to 1.7 μB on an atom, and the learned potentials that proposed its structures take no spin. In rev-vdW-DF2's tests of this slab with Cl, CO and an adatom, a finer k-mesh than the energies' moved an energy of adsorption by up to 0.02 eV (1.2%), a wider cell (where the site was the same) by 0.01 eV (0.7%), and more held layers by 0.02 eV (0.9%), where the percentages are of those energies' mean size. r²SCAN+rVV10 makes the clean slab a stronger magnet than rev-vdW-DF2 does (1.80 μB an atom against 1.67), and can stand apart on it: counted from CH₄ and H₂, it puts a C atom 0.67 eV higher, against at most 0.13 on the pure metals without spin.", "method": "Plane-wave PAW DFT. rev-vdW-DF2 made the structures and vibrations, from starts that learned potentials proposed, and r²SCAN+rVV10, optB88-vdW and RPBE are single points on those structures. optB88-vdW is close kin to rev-vdW-DF2, so their agreement shows little, and RPBE has no dispersion, so it binds large fragments too weakly. A star marks what is adsorbed. Each fragment is alone in its cell on a clean face, where a film that grows is crowded and rough. Energies are electronic, with no zero-point energy unless they say so. The slab is Co64, with its lowest 32 atoms held, in a cell of 0.85 nm² by 22.5 Å, with a dipole correction. Its k-mesh is 2×2 shifted for structures and 3×3 shifted for energies, which are extrapolated from a Gaussian smearing of 0.2 eV. Each energy had a search for lower electronic states. rev-vdW-DF2's also tested for a magnet, and the other methods have spin only where it found one. Free molecules and solids were relaxed in rev-vdW-DF2 too, in cells and meshes of their own, and each method has one cutoff for them and the slab. Atoms count as bonded within 1.22 times the sum of their covalent radii plus 0.1 Å, and hollows of different stacking aren't told apart. Wavenumbers are with the slab held still, so by the reduced mass the stretch of a bond to one of its atoms is too low, by up to about half where that atom is much the lighter.", "search": "The learned potential PET-MAD relaxed 112 starts, which were made by docking it at random sites. It then tried 96 changes to the lowest. Another learned potential relaxed 144 more starts. DFT relaxed 5 of the proposed structures.", "known_errors": ["Against 9 binding energies of H, O and small molecules on Ru, Rh and Ir, derived from measurements, the mean absolute error was 0.33 eV (29% of the mean size) in rev-vdW-DF2, 0.49 (43%) in r²SCAN+rVV10, 0.33 (29%) in optB88-vdW and 0.29 (25%) in RPBE. In rev-vdW-DF2, all of them were too strong. RPBE's error is mostly that of NH₃ and two alkanes, which it binds too weakly or not at all. In rev-vdW-DF2, 7 differences between them of over 0.2 eV (0.61 on average) were 25% off, and 100% had the right sign. So rev-vdW-DF2 missed our pass mark (0.2 eV and 25%, with differences under 50% off and 85% right in sign). Trends between faces are barely tested. No measured case had a halogen, a precursor or a large ligand, or was on Mo or a compound.", "A random 75 early fragments were searched again, about three times as hard and from another seed. In rev-vdW-DF2 that found a state over 0.1 eV lower (3% of a mean formation energy) in 6 of them, by at most 0.8 eV. The larger ones among them had had about 50 to 65 starts on PET-MAD, where later ones have 112."], "first_starts_that_became_something_else_on_PET-MAD": {"cyclo[CCCH2CH2CH2]* + 2 H*": 9, "cyclo[CCH2CH2CH2CH]* + H*": 3}, "adsorption_energy_eV": {"reaction": "cyclo[CH2CH2CH2CHCH](g) → cyclo[CH2CH2CH2CHCH]*", "rev-vdW-DF2": -1.16, "r²SCAN+rVV10": -1.35, "optB88-vdW": -1.06, "RPBE": 0.2, "range": "1.55 eV, 164% of their mean size (0.29 eV without RPBE)", "signs": "differ, but only by RPBE's"}, "formation_energy_eV": {"reaction": "5 CH4(g) → cyclo[CH2CH2CH2CHCH]* + 6 H2(g)", "rev-vdW-DF2": 3.64, "r²SCAN+rVV10": 4.07, "optB88-vdW": 3.74, "RPBE": 5.58, "range": "1.94 eV, 46% of their mean size (0.43 eV without RPBE)", "signs": "agree"}, "desorption": {"about": "Whole, by detailed balance with an ideal gas, assuming that every collision sticks with no barrier, on 15 sites a nm². It may react sooner. The adsorbate's atoms vibrate harmonically on a rigid slab, with imaginary modes and those under 50 cm⁻¹ raised to that, which understates the entropy of what is loosely bound.", "°C": [200, 300, 400], "rev-vdW-DF2_zero_point_change_on_adsorbing_eV": -0.04, "free_energy_of_adsorption_at_10_Pa_eV": {"rev-vdW-DF2": [0.13, 0.4, 0.68], "r²SCAN+rVV10": [-0.06, 0.22, 0.49], "optB88-vdW": [0.23, 0.51, 0.78]}, "log10_rate_constant_per_s": {"rev-vdW-DF2": [5.4, 7.5, 9.0], "r²SCAN+rVV10": [3.4, 5.8, 7.6], "optB88-vdW": [6.5, 8.4, 9.7], "range": [3.1, 2.6, 2.1]}, "unbound_at_this_structure_or_too_weakly_bound_for_a_rate_in": ["RPBE"]}, "in_rev-vdW-DF2": {"bonded": "C to 2 Co (×2); H to 1 Co (×2)", "bonds_to_the_slab_Å": {"C1–Co(s)": [2.06, 2.22], "H2–Co(s)": [1.83], "C3–Co(s)": [2.06, 2.23], "H4–Co(s)": [1.84]}, "own_bonds_Å": {"C1–C3": 1.46, "C3–C5": 1.53, "C5–C8": 1.54, "C1–C11": 1.53, "C8–C11": 1.54}, "bader_charge_e": -0.37, "bader_charges_e": {"C1": -0.24, "C3": -0.24, "C5": 0.04, "C8": 0.03, "C11": 0.04}, "work_function_eV": {"clean": 5.21, "with_it": 4.22}, "d_band_centre_of_the_bonded_atoms_when_clean_eV": -1.39, "moment_of_the_cell_μB": {"clean": 106.89, "with_it": 105.85}, "largest_move_of_a_slab_atom_Å": 0.13, "wavenumbers_cm-1": "55 82 129 166 208 245 310 438 568 668 809 833 842 869 889 899 989 999 1083 1094 1123 1141 1191 1237 1259 1273 1297 1332 1414 1417 1430 2503 2514 2885 2902 2904 2957 2958 2999", "poses_and_their_eV_above_it_on_the_structures_mesh": [["C to 2 Co (×2); H to 1 Co (×2)", 0.0], ["C to 1 Co; C to 2 Co", 0.01], ["C to 2 Co; C to 1 Co", 0.02], ["C to 1 Co; C to 2 Co", 0.03], ["C to 1 Co; C to 2 Co", 0.16]], "structure_Å": "C1 0.00 0.00 1.82; H2 -1.13 0.11 1.85; C3 0.73 1.26 1.82; H4 0.09 2.19 1.86; C5 1.78 1.21 2.94; H6 2.74 1.70 2.69; H7 1.37 1.74 3.82; C8 1.93 -0.29 3.23; H9 2.68 -0.72 2.53; H10 2.27 -0.50 4.25; C11 0.55 -0.90 2.93; H12 -0.12 -0.80 3.81; H13 0.59 -1.97 2.67; Co(s) -1.31 0.11 0.03; Co(s) 1.16 0.18 0.12; Co(s) -0.02 2.35 0.03"}, "run_times": ["a search for a fragment's poses with the learned potential PET-MAD (77 atoms): 451 s on 16 vCPUs (AMD EPYC).", "relaxations with a learned potential, and not DFT (77 atoms): 12 s on one shared H100.", "rev-vdW-DF2 relaxation of a slab, 6 runs (64 to 77 atoms): 82 to 1,602 s each on 16 vCPUs (AMD EPYC, Intel Xeon).", "rev-vdW-DF2 single point on a slab, with a search for lower electronic states, 4 runs (64 to 77 atoms): 138 to 413 s each on 16 vCPUs (Intel Xeon).", "r²SCAN+rVV10 single point on a slab, with a search for lower electronic states, 2 runs (64 to 77 atoms): 241 to 309 s each on 16 vCPUs (AMD EPYC).", "optB88-vdW single point on a slab, with a search for lower electronic states, 2 runs (64 to 77 atoms): 213 to 277 s each on 16 vCPUs (AMD EPYC, Intel Xeon).", "RPBE single point on a slab, with a search for lower electronic states, 2 runs (64 to 77 atoms): 124 to 187 s each on 16 vCPUs (AMD EPYC).", "rev-vdW-DF2 force constants of an adsorbate by finite differences in the DFT code, 3 runs (77 atoms): 492 to 1,428 s each on 16 vCPUs (AMD EPYC, Intel Xeon)."]}